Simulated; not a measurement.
{"formula": "SrB4S7", "space_group": "Pmn2_1", "property": "elastic stiffness", "method": {"name": "r²SCAN, from the stresses under strains of about 1% with the atoms relaxed, at 0 K", "program": "dft", "known_error": "In our tests of r²SCAN on semiconductors and insulators without moments, the bulk modulus was typically 6% from the measured one (167 crystals), and the shear modulus 4%, mostly too high (57)."}, "notes": ["The constants are the independent ones, in Voigt's notation, with x along a and y in the plane of a and b.", "The first three moduli are a polycrystal's, as Hill's means of Reuss's and Voigt's bounds, and they give the sound speeds and the Debye temperature. The hydrostatic bulk modulus is a single crystal's, in the limit of zero pressure. The minimum conductivity is Cahill's estimate of what vibrations alone would carry in the same solid fully disordered, at high temperature, and isn't the crystal's.", "An elastically stable crystal can still have unstable vibrations.", "The remaining notes are on the crystal's structure and ground state.", "The gap in r²SCAN is typically 20 to 30% too narrow, by our tests."], "structure": {"cell": {"a": 13.227, "b": 5.511, "c": 5.321}, "sites": [["Sr", "2a", 0, 0.1918, 0], ["B", "4b", 0.1232, 0.6716, 0.4073], ["B", "4b", 0.248, 0.1755, 0.4263], ["S", "2a", 0, 0.8172, 0.5263], ["S", "4b", 0.1252, 0.337, 0.5013], ["S", "4b", 0.1259, 0.7137, 0.0487], ["S", "4b", 0.2392, 0.8418, 0.549]], "relaxed_in": "r²SCAN", "starting_structure": "a calculated one from the Alexandria database"}, "values": {"bulk_modulus_GPa": 70.6, "shear_modulus_GPa": 54.3, "young_modulus_GPa": 130, "poisson_ratio": 0.19, "elastically_stable": true, "elastic_constants_GPa": {"C11": 126, "C12": 40.7, "C13": 32.1, "C22": 157, "C23": 21.4, "C33": 166, "C44": 46.0, "C55": 56.0, "C66": 54.9}, "density_g_per_cm3": 3.04, "hydrostatic_bulk_modulus_GPa": 70.5, "bulk_modulus_bounds_GPa": [70.5, 70.8], "shear_modulus_bounds_GPa": [53.7, 55.0], "universal_anisotropy_index": 0.13, "bulk_over_shear_modulus": 1.3, "young_moduli_along_x_y_z_GPa": [111, 143, 157], "linear_compressibilities_along_x_y_z_per_TPa": [5.43, 4.37, 4.4], "longitudinal_sound_speed_km_per_s": 6.86, "transverse_sound_speed_km_per_s": 4.23, "mean_sound_speed_km_per_s": 4.66, "debye_temperature_K": 549, "minimum_lattice_thermal_conductivity_W_per_m_K": 1.3}, "ground_state": {"method": "r²SCAN", "program": "dft", "energy_above_hull_meV_per_atom": 15, "magnetic_order": "none"}, "run_times": {"this_property": ["r²SCAN relaxation in a fixed cell for the elastic constants, 7 runs (24 atoms, 60 k-points): from 15 s (3 steps) to 30 s (5 steps) on 16 vCPUs (AMD EPYC), summing to 3.1 min."]}}